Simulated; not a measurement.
{"series": "A film of polar (Pca2₁) Hf₀.₅Zr₀.₅O₂ (001), 8 cation planes thick, at +1% strain, between two like electrodes", "what_changes": "both electrodes", "about": "These values are gathered from the members' own records, and the series may have further members that aren't given here. A pair of members is compared in the methods that have both. The methods disagree on it if two put it in opposite orders, each by more than any stated margin, and it's otherwise too close to tell if one is within that margin. Signs are counted likewise. A percentage is null where the mean size is within the margin. Agreement between methods doesn't show that they're right.", "quantities": [{"quantity": "the electron barrier at the top electrode, with the polarisation pointing towards it, with HSE06's band edges, in eV", "methods_and_checks": ["Each is a shorted, periodic stack at 0 K, relaxed in r²SCAN+rVV10 in VASP from one domain, with interfaces that the learned potential PET-MAD proposed. The other methods are single points on that structure. The electrodes are strained onto the film, by amounts and in cells that can differ between members. An alloy is one ordered arrangement. A stack with an electrode of pure Fe, Co or Ni has collinear spin, and any other has no spin, even if it's magnetic. A barrier is the distance from the Fermi level to the film's band edge, extrapolated to its outermost cations along the straight line of the electrostatic potential at its middle's atoms, whose slope is the field. In a polar (001) fluorite that line is fitted with a tail from each face, which falls to 31% a plane, so its field is the one that the middle would have without the faces' distortions. The values with HSE06's edges are r²SCAN+rVV10's, moved by HSE06's shift of the edge in the film's bulk, so for one bulk their changes are r²SCAN+rVV10's own. These ideal interfaces miss our marks against measured ones, which are rough, oxidised and full of defects. Our 52 barriers with HSE06's edges are a mean of 0.6 eV (28%) off, counting three that we couldn't calculate as wholly wrong, and their changes between electrodes 0.47 eV (94%), with 71% of signs right. In GaN the Fermi level always came out too near the valence band, by up to 1.2 eV. In our own tests, HSE06 in the whole stack differed from its edges alone by a mean of 0.15 eV, and by up to 0.7 (25%). An electrode twice as thick moved two stacks' barriers by up to 0.07 eV (3%), and Quantum ESPRESSO matched VASP's PBEsol barriers to a mean of 0.01 eV (under 1%). Faces of nearly the same energy can have very different barriers, and the search can miss a lower one. Between HfO₂, Hf₀.₅Zr₀.₅O₂ and ZrO₂ on one electrode, beyond the usual shift between those films, 30% of the barriers differed by over 0.25 eV (14% of their mean), and the worst by 2.5 eV, which can reverse the change on switching. So such a difference may come from the face that was found, and not from the film or electrode."], "members": [{"member": "Mo(110)", "note": "Its cell has 81 Å², with an electrode strained by up to 4%. The film is reconstructed at the face that the polarisation points towards, which can move a barrier by several tenths of an eV.", "HSE06's edges on r²SCAN+rVV10's line-up": 1.72}, {"member": "Ti-ended TiN(111)", "note": "Its cell has 81 Å², with an electrode strained by up to 2%. The film is reconstructed at the face that the polarisation points towards, which can move a barrier by several tenths of an eV.", "HSE06's edges on r²SCAN+rVV10's line-up": 1.12}, {"member": "W(110)", "note": "Its cell has 81 Å², with an electrode strained by up to 3%.", "HSE06's edges on r²SCAN+rVV10's line-up": 2.47}]}, {"quantity": "the electron barrier at the top electrode, with the polarisation pointing towards it, in eV", "methods_and_checks": ["Each is a shorted, periodic stack at 0 K, relaxed in r²SCAN+rVV10 in VASP from one domain, with interfaces that the learned potential PET-MAD proposed. The other methods are single points on that structure. The electrodes are strained onto the film, by amounts and in cells that can differ between members. An alloy is one ordered arrangement. A stack with an electrode of pure Fe, Co or Ni has collinear spin, and any other has no spin, even if it's magnetic. A barrier is the distance from the Fermi level to the film's band edge, extrapolated to its outermost cations along the straight line of the electrostatic potential at its middle's atoms, whose slope is the field. In a polar (001) fluorite that line is fitted with a tail from each face, which falls to 31% a plane, so its field is the one that the middle would have without the faces' distortions. These ideal interfaces miss our marks against measured ones, which are rough, oxidised and full of defects. Our 52 barriers with HSE06's edges are a mean of 0.6 eV (28%) off, counting three that we couldn't calculate as wholly wrong, and their changes between electrodes 0.47 eV (94%), with 71% of signs right. In GaN the Fermi level always came out too near the valence band, by up to 1.2 eV. In our own tests, HSE06 in the whole stack differed from its edges alone by a mean of 0.15 eV, and by up to 0.7 (25%). An electrode twice as thick moved two stacks' barriers by up to 0.07 eV (3%), and Quantum ESPRESSO matched VASP's PBEsol barriers to a mean of 0.01 eV (under 1%). Faces of nearly the same energy can have very different barriers, and the search can miss a lower one. Between HfO₂, Hf₀.₅Zr₀.₅O₂ and ZrO₂ on one electrode, beyond the usual shift between those films, 30% of the barriers differed by over 0.25 eV (14% of their mean), and the worst by 2.5 eV, which can reverse the change on switching. So such a difference may come from the face that was found, and not from the film or electrode."], "members": [{"member": "Mo(110)", "note": "Its cell has 81 Å², with an electrode strained by up to 4%. The film is reconstructed at the face that the polarisation points towards, which can move a barrier by several tenths of an eV.", "r²SCAN+rVV10": 1.29, "PBEsol": 1.1, "LDA": 1.05, "RPBE": 1.16, "TASK": 1.57}, {"member": "Ti-ended TiN(111)", "note": "Its cell has 81 Å², with an electrode strained by up to 2%. The film is reconstructed at the face that the polarisation points towards, which can move a barrier by several tenths of an eV.", "r²SCAN+rVV10": 0.69, "PBEsol": 0.62, "LDA": 0.6, "RPBE": 0.63, "TASK": 0.8}, {"member": "W(110)", "note": "Its cell has 81 Å², with an electrode strained by up to 3%.", "r²SCAN+rVV10": 2.04, "PBEsol": 1.76, "LDA": 1.7, "RPBE": 1.83, "TASK": 2.41}], "agreement": {"margin": 0.05, "all methods": {"on_each_member's_sign": {"agree": 3, "disagree": 0}, "on_each_pair's_order": {"agree": 3, "disagree": 0}}, "PBEsol against r²SCAN+rVV10": {"on_each_member's_sign": {"agree": 3, "disagree": 0}, "on_each_pair's_order": {"agree": 3, "disagree": 0}, "mean_difference": -0.18, "mean_absolute_difference_as_percent_of_the_mean_size": 13.4, "mean_absolute_difference_in_changes_between_members_as_percent_of_their_mean_size": 15.6}, "LDA against r²SCAN+rVV10": {"on_each_member's_sign": {"agree": 3, "disagree": 0}, "on_each_pair's_order": {"agree": 3, "disagree": 0}, "mean_difference": -0.223, "mean_absolute_difference_as_percent_of_the_mean_size": 16.7, "mean_absolute_difference_in_changes_between_members_as_percent_of_their_mean_size": 18.5}, "RPBE against r²SCAN+rVV10": {"on_each_member's_sign": {"agree": 3, "disagree": 0}, "on_each_pair's_order": {"agree": 3, "disagree": 0}, "mean_difference": -0.133, "mean_absolute_difference_as_percent_of_the_mean_size": 10.0, "mean_absolute_difference_in_changes_between_members_as_percent_of_their_mean_size": 11.1}, "TASK against r²SCAN+rVV10": {"on_each_member's_sign": {"agree": 3, "disagree": 0}, "on_each_pair's_order": {"agree": 3, "disagree": 0}, "mean_difference": 0.253, "mean_absolute_difference_as_percent_of_the_mean_size": 18.9, "mean_absolute_difference_in_changes_between_members_as_percent_of_their_mean_size": 19.3}}}, {"quantity": "the electron barrier at the top electrode, with the polarisation pointing away from it, with HSE06's band edges, in eV", "methods_and_checks": ["Each is a shorted, periodic stack at 0 K, relaxed in r²SCAN+rVV10 in VASP from one domain, with interfaces that the learned potential PET-MAD proposed. The other methods are single points on that structure. The electrodes are strained onto the film, by amounts and in cells that can differ between members. An alloy is one ordered arrangement. A stack with an electrode of pure Fe, Co or Ni has collinear spin, and any other has no spin, even if it's magnetic. A barrier is the distance from the Fermi level to the film's band edge, extrapolated to its outermost cations along the straight line of the electrostatic potential at its middle's atoms, whose slope is the field. In a polar (001) fluorite that line is fitted with a tail from each face, which falls to 31% a plane, so its field is the one that the middle would have without the faces' distortions. The values with HSE06's edges are r²SCAN+rVV10's, moved by HSE06's shift of the edge in the film's bulk, so for one bulk their changes are r²SCAN+rVV10's own. These ideal interfaces miss our marks against measured ones, which are rough, oxidised and full of defects. Our 52 barriers with HSE06's edges are a mean of 0.6 eV (28%) off, counting three that we couldn't calculate as wholly wrong, and their changes between electrodes 0.47 eV (94%), with 71% of signs right. In GaN the Fermi level always came out too near the valence band, by up to 1.2 eV. In our own tests, HSE06 in the whole stack differed from its edges alone by a mean of 0.15 eV, and by up to 0.7 (25%). An electrode twice as thick moved two stacks' barriers by up to 0.07 eV (3%), and Quantum ESPRESSO matched VASP's PBEsol barriers to a mean of 0.01 eV (under 1%). Faces of nearly the same energy can have very different barriers, and the search can miss a lower one. Between HfO₂, Hf₀.₅Zr₀.₅O₂ and ZrO₂ on one electrode, beyond the usual shift between those films, 30% of the barriers differed by over 0.25 eV (14% of their mean), and the worst by 2.5 eV, which can reverse the change on switching. So such a difference may come from the face that was found, and not from the film or electrode."], "members": [{"member": "Mo(110)", "note": "Its cell has 81 Å², with an electrode strained by up to 4%. The film is reconstructed at the face that the polarisation points towards, which can move a barrier by several tenths of an eV.", "HSE06's edges on r²SCAN+rVV10's line-up": 1.94}, {"member": "Ti-ended TiN(111)", "note": "Its cell has 81 Å², with an electrode strained by up to 2%. The film is reconstructed at the face that the polarisation points towards, which can move a barrier by several tenths of an eV.", "HSE06's edges on r²SCAN+rVV10's line-up": 1.23}, {"member": "W(110)", "note": "Its cell has 81 Å², with an electrode strained by up to 3%.", "HSE06's edges on r²SCAN+rVV10's line-up": 1.94}]}, {"quantity": "the electron barrier at the top electrode, with the polarisation pointing away from it, in eV", "methods_and_checks": ["Each is a shorted, periodic stack at 0 K, relaxed in r²SCAN+rVV10 in VASP from one domain, with interfaces that the learned potential PET-MAD proposed. The other methods are single points on that structure. The electrodes are strained onto the film, by amounts and in cells that can differ between members. An alloy is one ordered arrangement. A stack with an electrode of pure Fe, Co or Ni has collinear spin, and any other has no spin, even if it's magnetic. A barrier is the distance from the Fermi level to the film's band edge, extrapolated to its outermost cations along the straight line of the electrostatic potential at its middle's atoms, whose slope is the field. In a polar (001) fluorite that line is fitted with a tail from each face, which falls to 31% a plane, so its field is the one that the middle would have without the faces' distortions. These ideal interfaces miss our marks against measured ones, which are rough, oxidised and full of defects. Our 52 barriers with HSE06's edges are a mean of 0.6 eV (28%) off, counting three that we couldn't calculate as wholly wrong, and their changes between electrodes 0.47 eV (94%), with 71% of signs right. In GaN the Fermi level always came out too near the valence band, by up to 1.2 eV. In our own tests, HSE06 in the whole stack differed from its edges alone by a mean of 0.15 eV, and by up to 0.7 (25%). An electrode twice as thick moved two stacks' barriers by up to 0.07 eV (3%), and Quantum ESPRESSO matched VASP's PBEsol barriers to a mean of 0.01 eV (under 1%). Faces of nearly the same energy can have very different barriers, and the search can miss a lower one. Between HfO₂, Hf₀.₅Zr₀.₅O₂ and ZrO₂ on one electrode, beyond the usual shift between those films, 30% of the barriers differed by over 0.25 eV (14% of their mean), and the worst by 2.5 eV, which can reverse the change on switching. So such a difference may come from the face that was found, and not from the film or electrode."], "members": [{"member": "Mo(110)", "note": "Its cell has 81 Å², with an electrode strained by up to 4%. The film is reconstructed at the face that the polarisation points towards, which can move a barrier by several tenths of an eV.", "r²SCAN+rVV10": 1.51, "PBEsol": 1.27, "LDA": 1.22, "RPBE": 1.33, "TASK": 1.82}, {"member": "Ti-ended TiN(111)", "note": "Its cell has 81 Å², with an electrode strained by up to 2%. The film is reconstructed at the face that the polarisation points towards, which can move a barrier by several tenths of an eV.", "r²SCAN+rVV10": 0.8, "PBEsol": 0.67, "LDA": 0.64, "RPBE": 0.7, "TASK": 1.02}, {"member": "W(110)", "note": "Its cell has 81 Å², with an electrode strained by up to 3%.", "r²SCAN+rVV10": 1.51, "PBEsol": 1.26, "LDA": 1.21, "RPBE": 1.33, "TASK": 1.83}], "agreement": {"margin": 0.05, "all methods": {"on_each_member's_sign": {"agree": 3, "disagree": 0}, "on_each_pair's_order": {"agree": 2, "disagree": 0, "too_close_to_tell": 1}}, "PBEsol against r²SCAN+rVV10": {"on_each_member's_sign": {"agree": 3, "disagree": 0}, "on_each_pair's_order": {"agree": 2, "disagree": 0, "too_close_to_tell": 1}, "mean_difference": -0.207, "mean_absolute_difference_as_percent_of_the_mean_size": 16.2, "mean_absolute_difference_in_changes_between_members_as_percent_of_their_mean_size": 16.9}, "LDA against r²SCAN+rVV10": {"on_each_member's_sign": {"agree": 3, "disagree": 0}, "on_each_pair's_order": {"agree": 2, "disagree": 0, "too_close_to_tell": 1}, "mean_difference": -0.25, "mean_absolute_difference_as_percent_of_the_mean_size": 19.6, "mean_absolute_difference_in_changes_between_members_as_percent_of_their_mean_size": 19.7}, "RPBE against r²SCAN+rVV10": {"on_each_member's_sign": {"agree": 3, "disagree": 0}, "on_each_pair's_order": {"agree": 2, "disagree": 0, "too_close_to_tell": 1}, "mean_difference": -0.153, "mean_absolute_difference_as_percent_of_the_mean_size": 12.0, "mean_absolute_difference_in_changes_between_members_as_percent_of_their_mean_size": 11.3}, "TASK against r²SCAN+rVV10": {"on_each_member's_sign": {"agree": 3, "disagree": 0}, "on_each_pair's_order": {"agree": 2, "disagree": 0, "too_close_to_tell": 1}, "mean_difference": 0.283, "mean_absolute_difference_as_percent_of_the_mean_size": 22.3, "mean_absolute_difference_in_changes_between_members_as_percent_of_their_mean_size": 14.1}}}, {"quantity": "the upward polarisation in the film's middle, as a share of the bulk's at the same strain, after relaxing from the upward state", "methods_and_checks": ["Each is a shorted, periodic stack at 0 K, relaxed in r²SCAN+rVV10 in VASP from one domain, with interfaces that the learned potential PET-MAD proposed. The other methods are single points on that structure. The electrodes are strained onto the film, by amounts and in cells that can differ between members. An alloy is one ordered arrangement. A stack with an electrode of pure Fe, Co or Ni has collinear spin, and any other has no spin, even if it's magnetic. The barriers' changes on switching also miss our mark. Eight are a mean of 0.7 eV (130%) from measured ones, which is worse than guessing no change. SrRuO₃'s screening length on BaTiO₃ is 2.1 and 3.4 times two measured ones. An electrode twice as thick moved two stacks' changes by 0.05 eV (14 and 10%). Faces of nearly the same energy can have very different barriers, and the search can miss a lower one. Between HfO₂, Hf₀.₅Zr₀.₅O₂ and ZrO₂ on one electrode, beyond the usual shift between those films, 30% of the barriers differed by over 0.25 eV (14% of their mean), and the worst by 2.5 eV, which can reverse the change on switching. So such a difference may come from the face that was found, and not from the film or electrode."], "members": [{"member": "Mo(110)", "note": "Its cell has 81 Å², with an electrode strained by up to 4%. The film is reconstructed at the face that the polarisation points towards, which can move a barrier by several tenths of an eV.", "r²SCAN+rVV10": 0.96}, {"member": "Ti-ended TiN(111)", "note": "Its cell has 81 Å², with an electrode strained by up to 2%. The film is reconstructed at the face that the polarisation points towards, which can move a barrier by several tenths of an eV.", "r²SCAN+rVV10": 0.95}, {"member": "W(110)", "note": "Its cell has 81 Å², with an electrode strained by up to 3%.", "r²SCAN+rVV10": 1.1}]}, {"quantity": "the top electrode's electron barrier with the polarisation pointing away from it, less that with it pointing towards it, in eV", "methods_and_checks": ["Each is a shorted, periodic stack at 0 K, relaxed in r²SCAN+rVV10 in VASP from one domain, with interfaces that the learned potential PET-MAD proposed. The other methods are single points on that structure. The electrodes are strained onto the film, by amounts and in cells that can differ between members. An alloy is one ordered arrangement. A stack with an electrode of pure Fe, Co or Ni has collinear spin, and any other has no spin, even if it's magnetic. A barrier is the distance from the Fermi level to the film's band edge, extrapolated to its outermost cations along the straight line of the electrostatic potential at its middle's atoms, whose slope is the field. In a polar (001) fluorite that line is fitted with a tail from each face, which falls to 31% a plane, so its field is the one that the middle would have without the faces' distortions. A cubic electrode on a perovskite starts from one registry in both polarities, and otherwise each polarity has its own lowest interfaces. A change in their bonding can outweigh the imperfect screening, and reverse the sign. The barriers' changes on switching also miss our mark. Eight are a mean of 0.7 eV (130%) from measured ones, which is worse than guessing no change. SrRuO₃'s screening length on BaTiO₃ is 2.1 and 3.4 times two measured ones. An electrode twice as thick moved two stacks' changes by 0.05 eV (14 and 10%). Faces of nearly the same energy can have very different barriers, and the search can miss a lower one. Between HfO₂, Hf₀.₅Zr₀.₅O₂ and ZrO₂ on one electrode, beyond the usual shift between those films, 30% of the barriers differed by over 0.25 eV (14% of their mean), and the worst by 2.5 eV, which can reverse the change on switching. So such a difference may come from the face that was found, and not from the film or electrode."], "members": [{"member": "Mo(110)", "note": "Its cell has 81 Å², with an electrode strained by up to 4%. The film is reconstructed at the face that the polarisation points towards, which can move a barrier by several tenths of an eV.", "r²SCAN+rVV10": 0.21, "PBEsol": 0.17, "LDA": 0.17, "RPBE": 0.17, "TASK": 0.24}, {"member": "Ti-ended TiN(111)", "note": "Its cell has 81 Å², with an electrode strained by up to 2%. The film is reconstructed at the face that the polarisation points towards, which can move a barrier by several tenths of an eV.", "r²SCAN+rVV10": 0.11, "PBEsol": 0.05, "LDA": 0.04, "RPBE": 0.07, "TASK": 0.22}, {"member": "W(110)", "note": "Its cell has 81 Å², with an electrode strained by up to 3%.", "r²SCAN+rVV10": -0.53, "PBEsol": -0.5, "LDA": -0.49, "RPBE": -0.51, "TASK": -0.57}], "agreement": {"margin": 0.05, "all methods": {"on_each_member's_sign": {"agree": 2, "disagree": 0, "too_close_to_tell": 1}, "on_each_pair's_order": {"agree": 2, "disagree": 0, "too_close_to_tell": 1}}, "PBEsol against r²SCAN+rVV10": {"on_each_member's_sign": {"agree": 2, "disagree": 0, "too_close_to_tell": 1}, "on_each_pair's_order": {"agree": 3, "disagree": 0}, "mean_difference": -0.0233, "mean_absolute_difference_as_percent_of_the_mean_size": 15.3, "mean_absolute_difference_in_changes_between_members_as_percent_of_their_mean_size": 12.2}, "LDA against r²SCAN+rVV10": {"on_each_member's_sign": {"agree": 2, "disagree": 0, "too_close_to_tell": 1}, "on_each_pair's_order": {"agree": 3, "disagree": 0}, "mean_difference": -0.0233, "mean_absolute_difference_as_percent_of_the_mean_size": 17.6, "mean_absolute_difference_in_changes_between_members_as_percent_of_their_mean_size": 14.9}, "RPBE against r²SCAN+rVV10": {"on_each_member's_sign": {"agree": 3, "disagree": 0}, "on_each_pair's_order": {"agree": 3, "disagree": 0}, "mean_difference": -0.02, "mean_absolute_difference_as_percent_of_the_mean_size": 11.8, "mean_absolute_difference_in_changes_between_members_as_percent_of_their_mean_size": 8.1}, "TASK against r²SCAN+rVV10": {"on_each_member's_sign": {"agree": 3, "disagree": 0}, "on_each_pair's_order": {"agree": 2, "disagree": 0, "too_close_to_tell": 1}, "mean_difference": 0.0333, "mean_absolute_difference_as_percent_of_the_mean_size": 21.2, "mean_absolute_difference_in_changes_between_members_as_percent_of_their_mean_size": 20.3}}}, {"quantity": "the top electrode's effective screening length, in Å", "methods_and_checks": ["Each is a shorted, periodic stack at 0 K, relaxed in r²SCAN+rVV10 in VASP from one domain, with interfaces that the learned potential PET-MAD proposed. The other methods are single points on that structure. The electrodes are strained onto the film, by amounts and in cells that can differ between members. An alloy is one ordered arrangement. A stack with an electrode of pure Fe, Co or Ni has collinear spin, and any other has no spin, even if it's magnetic. A barrier is the distance from the Fermi level to the film's band edge, extrapolated to its outermost cations along the straight line of the electrostatic potential at its middle's atoms, whose slope is the field. In a polar (001) fluorite that line is fitted with a tail from each face, which falls to 31% a plane, so its field is the one that the middle would have without the faces' distortions. The effective screening length is ε₀ times the barrier's change on switching, over the displacement field's. A cubic electrode on a perovskite starts from one registry in both polarities, and otherwise each polarity has its own lowest interfaces. A change in their bonding can outweigh the imperfect screening, and reverse the sign. The barriers' changes on switching also miss our mark. Eight are a mean of 0.7 eV (130%) from measured ones, which is worse than guessing no change. SrRuO₃'s screening length on BaTiO₃ is 2.1 and 3.4 times two measured ones. An electrode twice as thick moved two stacks' changes by 0.05 eV (14 and 10%). Faces of nearly the same energy can have very different barriers, and the search can miss a lower one. Between HfO₂, Hf₀.₅Zr₀.₅O₂ and ZrO₂ on one electrode, beyond the usual shift between those films, 30% of the barriers differed by over 0.25 eV (14% of their mean), and the worst by 2.5 eV, which can reverse the change on switching. So such a difference may come from the face that was found, and not from the film or electrode."], "members": [{"member": "Mo(110)", "note": "Its cell has 81 Å², with an electrode strained by up to 4%. The film is reconstructed at the face that the polarisation points towards, which can move a barrier by several tenths of an eV.", "r²SCAN+rVV10": 0.02}, {"member": "Ti-ended TiN(111)", "note": "Its cell has 81 Å², with an electrode strained by up to 2%. The film is reconstructed at the face that the polarisation points towards, which can move a barrier by several tenths of an eV.", "r²SCAN+rVV10": 0.01}, {"member": "W(110)", "note": "Its cell has 81 Å², with an electrode strained by up to 3%.", "r²SCAN+rVV10": -0.041}]}, {"quantity": "the field along the polarisation, in MV/cm", "methods_and_checks": ["Each is a shorted, periodic stack at 0 K, relaxed in r²SCAN+rVV10 in VASP from one domain, with interfaces that the learned potential PET-MAD proposed. The other methods are single points on that structure. The electrodes are strained onto the film, by amounts and in cells that can differ between members. An alloy is one ordered arrangement. A stack with an electrode of pure Fe, Co or Ni has collinear spin, and any other has no spin, even if it's magnetic. A barrier is the distance from the Fermi level to the film's band edge, extrapolated to its outermost cations along the straight line of the electrostatic potential at its middle's atoms, whose slope is the field. In a polar (001) fluorite that line is fitted with a tail from each face, which falls to 31% a plane, so its field is the one that the middle would have without the faces' distortions. A cubic electrode on a perovskite starts from one registry in both polarities, and otherwise each polarity has its own lowest interfaces. A change in their bonding can outweigh the imperfect screening, and reverse the sign. The barriers' changes on switching also miss our mark. Eight are a mean of 0.7 eV (130%) from measured ones, which is worse than guessing no change. SrRuO₃'s screening length on BaTiO₃ is 2.1 and 3.4 times two measured ones. An electrode twice as thick moved two stacks' changes by 0.05 eV (14 and 10%). Faces of nearly the same energy can have very different barriers, and the search can miss a lower one. Between HfO₂, Hf₀.₅Zr₀.₅O₂ and ZrO₂ on one electrode, beyond the usual shift between those films, 30% of the barriers differed by over 0.25 eV (14% of their mean), and the worst by 2.5 eV, which can reverse the change on switching. So such a difference may come from the face that was found, and not from the film or electrode."], "members": [{"member": "Mo(110)", "note": "Its cell has 81 Å², with an electrode strained by up to 4%. The film is reconstructed at the face that the polarisation points towards, which can move a barrier by several tenths of an eV.", "r²SCAN+rVV10": -1.23, "PBEsol": -0.99, "LDA": -0.98, "RPBE": -1.0, "TASK": -1.4}, {"member": "Ti-ended TiN(111)", "note": "Its cell has 81 Å², with an electrode strained by up to 2%. The film is reconstructed at the face that the polarisation points towards, which can move a barrier by several tenths of an eV.", "r²SCAN+rVV10": -0.61, "PBEsol": -0.3, "LDA": -0.22, "RPBE": -0.42, "TASK": -1.24}, {"member": "W(110)", "note": "Its cell has 81 Å², with an electrode strained by up to 3%.", "r²SCAN+rVV10": 3.05, "PBEsol": 2.85, "LDA": 2.8, "RPBE": 2.9, "TASK": 3.29}], "agreement": {"margin": 0.3, "all methods": {"on_each_member's_sign": {"agree": 2, "disagree": 0, "too_close_to_tell": 1}, "on_each_pair's_order": {"agree": 2, "disagree": 0, "too_close_to_tell": 1}}, "PBEsol against r²SCAN+rVV10": {"on_each_member's_sign": {"agree": 2, "disagree": 0, "too_close_to_tell": 1}, "on_each_pair's_order": {"agree": 3, "disagree": 0}, "mean_difference": 0.117, "mean_absolute_difference_as_percent_of_the_mean_size": 15.3, "mean_absolute_difference_in_changes_between_members_as_percent_of_their_mean_size": 11.9}, "LDA against r²SCAN+rVV10": {"on_each_member's_sign": {"agree": 2, "disagree": 0, "too_close_to_tell": 1}, "on_each_pair's_order": {"agree": 3, "disagree": 0}, "mean_difference": 0.13, "mean_absolute_difference_as_percent_of_the_mean_size": 18.2, "mean_absolute_difference_in_changes_between_members_as_percent_of_their_mean_size": 15.0}, "RPBE against r²SCAN+rVV10": {"on_each_member's_sign": {"agree": 3, "disagree": 0}, "on_each_pair's_order": {"agree": 3, "disagree": 0}, "mean_difference": 0.09, "mean_absolute_difference_as_percent_of_the_mean_size": 11.7, "mean_absolute_difference_in_changes_between_members_as_percent_of_their_mean_size": 8.9}, "TASK against r²SCAN+rVV10": {"on_each_member's_sign": {"agree": 3, "disagree": 0}, "on_each_pair's_order": {"agree": 2, "disagree": 0, "too_close_to_tell": 1}, "mean_difference": -0.187, "mean_absolute_difference_as_percent_of_the_mean_size": 21.3, "mean_absolute_difference_in_changes_between_members_as_percent_of_their_mean_size": 20.3}}}]}